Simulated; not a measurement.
{"formula": "Li6NiFe(CO3)2(PO4)2", "space_group": "Pm", "property": "magnetic ground state among collinear orders", "method": {"name": "r²SCAN+U (U = 2.4 eV on Ni and 2.5 eV on Fe)", "program": "dft", "known_error": "On oxides and halides with a U in our tests, it told rightly whether a magnet has a net moment or is an antiferromagnet in 158 of 184, missed measured ordered moments by 0.3 μB on average, and gave an order to 10 of 11 that really have none. Its competing phases and elements may have used any of our builds. Put on one zero, their energies agreed within 0.13 meV per atom in nine of ten, but about one magnetic run in fifty ended in another state."}, "notes": ["The moments are spins alone, and a site's is that within a sphere whose radius is about 0.4 of its atom's shortest bond.", "A label such as O4 counts that element's sites, in the structure's order.", "In our tests on oxides, the gap in r²SCAN with a U missed measured ones by 0.5 eV on average, and was about as often too wide as too narrow."], "caution": "Some of these results are doubtful; see the notes after them.", "values": {"magnetic_order": "antiferromagnetic", "kind_of_order_is_decided_in_this_method": true, "net_moment_μB_per_formula_unit": 0.0, "site_moments_μB": {"Ni": [1.7, -1.7], "Fe": [3.41, -3.41], "O4": [0.03, -0.03], "O5": [0.03, -0.03]}, "list_of_orders": [{"order": "the ground state's order (spins opposed in half of the Fe–Ni pairs at 4.87 Å, none of the Ni–Ni pairs at 4.93 Å and half of the Fe–Ni pairs at 6.55 Å)", "energy_meV_per_magnetic_atom": -3.6}, {"order": "spins opposed in half of the Fe–Ni pairs at 4.87 Å, all of the Ni–Ni pairs at 4.93 Å and half of the Fe–Ni pairs at 6.55 Å", "energy_meV_per_magnetic_atom": -3.6}, {"order": "Fe opposed to Ni (spins opposed in all of the Fe–Ni pairs at 4.87 Å, none of the Ni–Ni pairs at 4.93 Å and all of the Fe–Ni pairs at 6.55 Å)", "energy_meV_per_magnetic_atom": -0.4}, {"order": "parallel spins", "energy_meV_per_magnetic_atom": 0}]}, "structure": {"cell": {"a": 4.929, "b": 6.343, "c": 8.403, "beta": 96.29}, "sites": [["Li", "1a", 0, 0, 0], ["Li", "1b", 0.4053, 0.5, 0.2075], ["Li", "2c", 0.4736, 0.2392, 0.8312], ["Li", "2c", 0.9386, 0.2677, 0.377], ["Ni", "1a", 0.4135, 0, 0.4337], ["Fe", "1b", 0.992, 0.5, 0.771], ["C", "1a", 0.5278, 0, 0.1457], ["C", "1b", 0.8731, 0.5, 0.0672], ["P", "1a", 0.9368, 0, 0.6904], ["P", "1b", 0.476, 0.5, 0.5119], ["O", "1a", 0.0455, 0, 0.5278], ["O", "1a", 0.2771, 0, 0.1729], ["O", "1a", 0.599, 0, 0.003], ["O", "1a", 0.6211, 0, 0.6659], ["O", "1a", 0.7097, 0, 0.2694], ["O", "1b", 0.123, 0.5, 0.0395], ["O", "1b", 0.3777, 0.5, 0.6775], ["O", "1b", 0.6873, 0.5, 0.9454], ["O", "1b", 0.7924, 0.5, 0.5314], ["O", "1b", 0.8048, 0.5, 0.2101], ["O", "2c", 0.0417, 0.1876, 0.7979], ["O", "2c", 0.3662, 0.3114, 0.4076]], "relaxed_in": "r²SCAN+U (U = 2.4 eV on Ni and 2.5 eV on Fe)", "starting_structure": "a calculated one from the Materials Project"}, "ground_state": {"method": "r²SCAN+U", "program": "dft", "energy_above_hull_meV_per_atom": 52}, "notes_on_the_results": {"notes": ["By their coarse meshes of k-points, the list's energies can be several meV off.", "Spins are opposed in half of the Fe–Ni pairs at 4.87 Å and in none of the Fe–Fe pairs at 4.93 Å.", "This is the lowest state found from 11 collinear starts. The list's distances and energies, per Ni or Fe atom, are from rougher runs with fewer k-points, on the structure relaxed from parallel spins. With the full k-points, and relaxed only where that promised a gain, this state lies 3.6 meV per Ni or Fe atom below parallel spins. Relaxing this order promised next to no gain, so its structure is the one to which the parallel start relaxed. The list leaves out further states, from −0.4 up.", "The electrons with a U may settle in several states, and this is the lowest that a search found in this cell."]}}